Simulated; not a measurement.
{"formula": "Rb2NbPdS4", "space_group": "Fddd", "property": "refractive index and optical absorption", "method": {"name": "r²SCAN+rVV10 by independent particles, moved to HSE06's gap, without excitons, local fields, phonons or spin–orbit coupling", "program": "dft", "known_error": "We have no test on magnets, and in our tests on 54 other crystals with direct gaps over 1.2 eV, it missed the refractive index measured below the gap by 3% on average."}, "notes": ["The onsets share the error of HSE06's gap. In our one test on a magnet of a 4d or 5d metal HSE06's gap was about 2 eV wider than the measured one, and in 44 magnetic insulators of 3d metals it missed by 0.7 eV on average.", "Coordinates of k are in the reciprocal axes of the conventional cell.", "The remaining notes are on the crystal's structure and ground state.", "r²SCAN+rVV10 can choose the wrong magnetic order, or give one to a crystal that really has none."], "caution": "Some of these results are doubtful; see the notes after them.", "values": {"refractive_index_at_long_wavelengths": 2.81, "electronic_permittivity": 7.94, "refractive_index_at_589_nm": 1.7, "refractive_index_at_589_nm_by_polarisation": {"along a": 2.15, "along b": 1.73, "along c": 1.22}, "birefringence_at_long_wavelengths": 0.41, "birefringence_at_589_nm": 0.931, "abbe_number": null, "onset_of_direct_absorption_at_1_per_μm_eV": 1.25, "onset_above_band_gap_eV": 0.19, "onset_of_direct_absorption_at_10_per_μm_eV": 1.32, "direct_absorption_at_589_nm_per_μm": 5.8, "efficiency_of_an_ideal_solar_cell_0.5_μm_thick_by_direct_absorption_percent": 25.8}, "structure": {"origin_choice": 2, "cell": {"a": 5.738, "b": 13.616, "c": 22.353}, "sites": [["Rb", "16g", 0.125, 0.125, 0.3014], ["Pd", "8a", 0.125, 0.125, 0.125], ["Nb", "8b", 0.125, 0.125, 0.625], ["S", "32h", 0.1112, 0.2718, 0.82]], "relaxed_in": "r²SCAN+rVV10", "starting_structure": "a calculated one from the Alexandria database"}, "ground_state": {"method": "r²SCAN+rVV10", "program": "dft", "energy_above_hull_meV_per_atom": 85, "magnetic_order": "antiferromagnetic"}, "notes_on_the_results": {"notes": ["Every transition is moved up by 0.89 eV, which makes the least direct gap 1.24 eV, as in HSE06. The band gap in HSE06 is 1.07 eV, and without phonons nothing is absorbed between the two.", "The transition across r²SCAN+rVV10's least direct gap, at the zone-boundary point k = (0, 0, 1), is weak: its Kane energy 2|p|²/m is 0.04 eV, as a mean over polarisations (0.11 along a, 0.00 along b and 0.00 along c). The first transition at that point whose mean Kane energy is 1 eV or more lies 2.67 eV higher. But absorption is strong just above that gap, so the transition across the least direct gap doesn't describe the edge.", "The polarisations' onsets lie close together: their spread, from where one reaches 1 per μm to where all do, is 0.05 eV.", "Up to 8 eV, the mean ε₂, smoothed by 0.1 eV, has peaks of 18 at 1.5 eV, 5.4 at 4.1 eV, 6.5 at 5.2 eV and 5.2 at 6.7 eV.", "Light of 589 nm lies above the direct gap, so the index there is the real part of a complex one, which we haven't tested and which can change fast with the wavelength. The mean index rises by 0.9142 from 656 to 486 nm, for an Abbe number of 0.8, which doesn't count, since the crystal absorbs at or near those wavelengths.", "The mean indices, the absorption, its onsets and the efficiency are from n and k averaged over the three principal polarisations, whose permittivities are the eigenvalues of the complex tensor. The electronic permittivity is the mean of those eigenvalues in the static limit, and so needn't be the mean index squared. At 589 nm the three polarisations have indices of 1.22, 1.73 and 2.15, and coefficients 4πk/λ of 7.5, 7.4 and 2.4 per μm. Where the polarisations differ much, a real film or powder can be far from their mean, depending on its grains' size and orientation.", "Sunlight (AM1.5G) offers 45.0 mA/cm² above the band gap of 1.07 eV, of which a film 500 nm thick on a mirror, with no reflection at its front, absorbs 36.5 by direct transitions. With only the radiative loss of a perfect absorber with that gap, a film's efficiency would be 25.8%. That is as uncertain as the absorption near the edge.", "The shift exceeds the gap that it corrects, so the strength of the absorption near the edge is uncertain. Where that absorption is strong, the index is uncertain too, even at long wavelengths. In a magnet one shift for all transitions is crude, and those within an ion's own shell, which colour many such crystals, are missing.", "HSE06 can hold up moments and open a false gap in a compound of a 4d or 5d metal that is really a metal, as many ruthenates and molybdates are.", "The remaining notes are on the crystal's structure and ground state.", "Calculated moments can open a gap as narrow as this crystal's in one that is really a metal, as r²SCAN's do in TaSe₂, though a real gap may also be wider."]}, "run_times": {"this_property": ["HSE06 single point with band energies (16 atoms, 24 k-points, bands at 4 k-points, spin-polarised): 2.8 min on 16 vCPUs (Intel Xeon).", "r²SCAN+rVV10 single point with independent-particle optics (16 atoms, 120 k-points, 171 bands, k·p interpolation between the k-points, spin-polarised): 4.0 min on 16 vCPUs (Intel Xeon).", "r²SCAN+rVV10 single point with independent-particle optics (16 atoms, 120 k-points, 1 k-point for the optics, 41 empty bands, spin-polarised): 93 s on 16 vCPUs (Intel Xeon).", "Together these used 2.2 vCPU-hours."]}}